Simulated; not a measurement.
{"formula": "GdAs", "space_group": "Fm-3m", "property": "band gap", "method": {"name": "HSE06, without phonons or spin–orbit coupling", "program": "dft", "known_error": "In our tests HSE06 closed several narrow gaps, of up to 0.3 eV, and an optical one of 0.75 eV. A zero can also be false where the real crystal has a lower symmetry."}, "notes": ["The run keeps the crystal's symmetry, so it could miss a gap that needs orbitals or charges to order."], "caution": "The crystal's structure or ground state is in some doubt; see the notes after the results.", "structure": {"cell": {"a": 5.862}, "sites": [["Gd", "4a", 0, 0, 0], ["As", "4b", 0.5, 0.5, 0.5]], "relaxed_in": "r²SCAN+rVV10", "starting_structure": "a measured one from the Crystallography Open Database"}, "values": {"band_gap_eV": 0.0}, "ground_state": {"method": "r²SCAN+rVV10", "program": "dft", "energy_above_hull_meV_per_atom": 0, "band_gap_eV": 0.0, "magnetic_order": "antiferromagnetic", "kind_of_order_is_decided_in_this_method": false}, "notes_on_the_results": {"notes": ["The valence and conduction bands overlap, by at least 0.53 eV.", "The remaining notes are on the crystal's structure and ground state.", "The magnetic order is undecided, since the lowest states are too close to rank with confidence.", "r²SCAN+rVV10 can choose the wrong magnetic order in a metal."]}, "run_times": {"this_property": ["HSE06 single point with band energies, 2 runs (4 atoms, 196 k-points, bands at 1 k-point, spin-polarised): 65 s to 1.9 min each on 16 vCPUs (Intel Xeon).", "PBEsol+U single point, 2 runs (4 atoms, 36 k-points, spin-polarised): 4 to 5 s each on 4 vCPUs (Intel Xeon).", "PBEsol+U search for the lowest filling of the orbitals (4 atoms, 36 k-points, spin-polarised, light settings): 4 s on 4 vCPUs (Intel Xeon).", "Together these used 49 vCPU-minutes."]}}